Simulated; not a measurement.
{"material": "Pm-3m Fe₄N(100) on I4₁md TaP(001)", "family": "joints between two conductors", "design": {"substrate": "TaP", "film": "Fe4N", "fit": 1}, "method": "One abrupt interface between two stoichiometric slabs in vacuum, at 0 K, with the film strained to the substrate. Indices are on the axes of each space group's standard setting. Each crystal was relaxed beforehand in r²SCAN+rVV10 in VASP. The learned potential PET-MAD ranked its faces and endings, and with D3 chose the arrangement, and but for magnetic metals and some other magnets set the film's thinning and inner displacements and each slab's far face, which DFT holds as they are. On earlier builds of our DFT code (PAW, 480 eV, dipole correction), r²SCAN+rVV10 first relaxed up to 6 Å on each side of the interface, and the same atoms of each slab alone, for up to three pairs of endings. The reported pair is the one that then had the highest work of separation less the cost of its two cuts, which is the potential's less what the bare slabs gain in DFT. The (001) of TaP is cut with its metal outermost. Wherever its bare slab's outer plane isn't yet wholly of P, the method starts that slab again with its outer bilayer slid and turned over, so that each Ta lies over an atom of P in the next bilayer, and each P over one of Ta. The film is then joined to the substrate again. PET-MAD, with D3, tries 48 placings of the two relaxed slabs as rigid bodies, and r²SCAN+rVV10 relaxes the best. That cell ends 0.68 J/m² below the first, so it's reported, and its positions from the learned potential are that placing's. In the reported joined cell, TaP's outer plane is wholly of P. The other bare slab is the search's own, and may not be its lowest.", "check_against_measurements": {"summary": "The works were compared with published values for 30 pairs. The 6 pairs of solid elements, whose values rest on estimated surface energies, were 0.27 J/m² off (root mean square), but the 24 of a metal on a carbide, nitride or boride, mostly measured as liquid drops and then raised by 28% (the median by which the solid metals' calculated surface energies exceed their liquids' measured surface tensions), were 1.3 J/m² too high on average, and their differences hardly beat predicting none (1.15 against 1.26 J/m²). The work functions of 41 faces, nearly all of elements, were 0.31 eV off, and 0.11 eV too low on average. Works between other compounds, and the distance, are unchecked. About a fifth of the library was added after this comparison: most of its magnets, ordered alloys and semimetals, every crystal of over 24 atoms, and those with Pr, Nd or a noble gas.", "properties": {"work of separation": {"bar": "missed, with an error in a change of 1.18 J/m², against a bar of 0.45 and 1.44 for predicting no change", "least_change_taken_as_resolved": "1.45 J/m²"}, "contact potential": {"bar": "missed, with an error in a change of 0.41 eV, against a bar of 0.30 and 0.82 for predicting no change", "least_change_taken_as_resolved": "0.45 eV"}}}, "warnings": ["r²SCAN often makes a magnetic metal's moments too large, as it may Fe₄N's.", "Nothing tests how far the two crystals would react in time, or whether this interface could be grown. Other faces, endings or oxygen contents can give very different values."], "caution": "Some of these results are doubtful; see the notes after them.", "substrate": {"formula": "TaP", "space_group": "I4_1md", "lattice_lengths_A": [3.318, 3.318, 11.35], "face": "(001)", "cells_in_the_ending": 1, "outer_planes_before_relaxing": "Ta, P at 0.9 Å, Ta at 2.8 Å", "on_the_relaxed_bare_face": "each element's outermost atom lies at a depth of 0.0 Å for P and 0.9 Å for Ta", "bare_work_function_eV": 4.43}, "film": {"formula": "Fe4N", "space_group": "Pm-3m", "lattice_lengths_A": [3.789, 3.789, 3.789], "face": "(100)", "cells_in_the_ending": 1, "outer_planes_before_relaxing": "Fe₂, Fe₂N at 1.9 Å", "on_the_relaxed_bare_face": "each element's outermost atom lies at a depth of 0.0 Å for Fe and 2.1 Å for N", "note": "The lattice lengths are the unstrained crystal's, and the bare levels the strained film's.", "bare_work_function_eV": 4.47}, "fit": "4 cells of Fe₄N(100) on 5 of TaP(001), with [001] along [2-10], in 55.0 Å² and 130 atoms; the film is strained by −2.1% and −2.1% in the plane and +2.3% along its normal", "values": {"work_of_separation_J_per_m2": 3.88, "shortest_distance_across_A": 2.22, "contact_potential_eV": 0.04}, "standard_errors": {}, "definitions": {"work_of_separation_J_per_m2": "The energy to part the interface into two relaxed slabs, with the film still strained.", "shortest_distance_across_A": "The shortest distance between an atom of the substrate and one of the film.", "contact_potential_eV": "The film's work function less the substrate's, on the bare faces that join."}, "search": ["the learned potential PET-MAD, with D3's dispersion, relaxed 32 placings of 2 pairs of endings, and has a work of separation of 5.59 J/m² for the first joined cell, against its own bare slabs", "TaP ends, before relaxing and in one cell of its face, in Ta, P at 0.9 Å, Ta at 2.8 Å", "Fe₄N ends, before relaxing and in one cell of its face, in Fe₂, Fe₂N at 1.9 Å", "the potential has no spin, and was given Cr in place of Fe", "in the search, magnetic Fe₄N kept its bulk's structure throughout"], "other_endings": ["ranked 0.60 J/m² behind, before the first pair was started again, was the pair with Fe₄N ending in Fe₂N, Fe₂ at 1.9 Å", "only the first pair of endings was started again, so the others' values aren't given"], "bonding": "shortest distance across 2.22 Å (Fe–P, the film's atom first); contacts within 1.17 times their covalent radii and 0.7 Å of both atoms' shortest: Fe–P 29.1 per nm² at 2.22–2.51 Å, Fe–Ta 10.9 per nm² at 2.83–2.95 Å", "magnetism": ["bulk Fe₄N is ferromagnetic, with 2.7 to 3.1 µB on Fe and 10.9 µB for each formula unit, which came lowest from 6 collinear starts in VASP's r²SCAN before it was relaxed, by 132 meV for each magnetic atom; longer and non-collinear orders weren't tried, and the real crystal's may differ", "in our DFT code, by Hirshfeld's partition and not in VASP's spheres, its magnetic atoms nearest the interface have 2.6 to 2.7 µB on Fe, against 3.2 to 3.3 µB on Fe at the bare face; inside the slab they have 2.5 to 3.0 µB on Fe", "with spins started as in the bulk, the joined cell has 174.3 µB, and its parts 179.0"], "moments_of_the_structures_atoms_bohr_magnetons": [0.0, 0.0, 0.0, 0.01, 0.0, 0.03, 0.01, 0.01, 0.0, -0.01, 0.0, 0.0, 0.0, 0.01, 0.0, 0.03, 0.01, 0.01, 0.0, -0.03, 0.0, 0.0, 0.0, 0.01, 0.0, 0.03, 0.01, 0.01, 0.0, -0.02, 0.0, 0.0, 0.0, 0.01, 0.0, 0.03, 0.01, 0.01, 0.02, -0.01, 0.0, 0.0, 0.0, 0.01, 0.0, 0.03, 0.01, 0.01, 0.0, -0.03, 2.84, 2.81, 0.14, 2.95, 2.64, 2.52, 2.52, 0.13, 2.98, 2.65, 2.52, 2.52, 0.13, 2.95, 2.61, 2.53, 2.54, 0.12, 2.64, 2.71, 2.84, 2.81, 0.14, 2.95, 2.64, 2.52, 2.52, 0.13, 2.98, 2.65, 2.54, 2.53, 0.13, 2.95, 2.62, 2.71, 2.57, 0.11, 2.59, 2.65, 2.84, 2.81, 0.14, 2.95, 2.64, 2.52, 2.52, 0.13, 2.98, 2.64, 2.52, 2.52, 0.13, 2.95, 2.62, 2.67, 2.6, 0.1, 2.64, 2.61, 2.84, 2.81, 0.14, 2.95, 2.64, 2.52, 2.52, 0.13, 2.98, 2.64, 2.53, 2.52, 0.13, 2.95, 2.63, 2.58, 2.53, 0.11, 2.65, 2.7], "structure": {"cell_A": [[3.318, 6.635, 0.0], [-6.635, 3.318, 0.0], [0.0, 0.0, 40.96]], "symbols": "P Ta P Ta P Ta P Ta P Ta P Ta P Ta P Ta P Ta P Ta P Ta P Ta P Ta P Ta P Ta P Ta P Ta P Ta P Ta P Ta P Ta P Ta P Ta P Ta P Ta Fe Fe N Fe Fe Fe Fe N Fe Fe Fe Fe N Fe Fe Fe Fe N Fe Fe Fe Fe N Fe Fe Fe Fe N Fe Fe Fe Fe N Fe Fe Fe Fe N Fe Fe Fe Fe N Fe Fe Fe Fe N Fe Fe Fe Fe N Fe Fe Fe Fe N Fe Fe Fe Fe N Fe Fe Fe Fe N Fe Fe Fe Fe N Fe Fe Fe Fe N Fe Fe", "substrate_atoms": 50, "positions_from_the_learned_potential_A": [[-1.66, 4.96, 6.65], [-3.31, 3.3, 7.56], [-3.32, 4.97, 9.5], [-1.66, 3.31, 10.47], [-3.32, 3.32, 12.34], [-1.66, 4.98, 13.29], [-1.66, 3.32, 15.16], [-3.32, 4.98, 16.03], [-3.32, 8.29, 18.76], [-1.66, 3.32, 17.88], [-1.66, 8.28, 6.65], [-3.31, 6.62, 7.56], [-3.32, 8.28, 9.5], [-1.66, 6.63, 10.47], [-3.32, 6.64, 12.34], [-1.66, 8.29, 13.29], [-1.66, 6.64, 15.16], [-3.32, 8.29, 16.03], [0.0, 4.98, 18.76], [1.66, 6.63, 17.88], [-4.97, 4.96, 6.65], [-3.31, 9.94, 7.56], [0.0, 1.65, 9.5], [-4.98, 3.31, 10.47], [0.0, 0.0, 12.34], [-4.98, 4.98, 13.29], [-4.98, 3.32, 15.16], [0.0, 1.66, 16.03], [0.0, 8.29, 18.76], [-4.98, 6.63, 17.88], [1.66, 4.96, 6.65], [0.01, 3.3, 7.56], [0.0, 4.97, 9.5], [-4.98, 6.63, 10.47], [0.0, 3.32, 12.34], [1.66, 4.98, 13.29], [-4.98, 6.64, 15.16], [0.0, 4.98, 16.03], [-3.32, 4.98, 18.76], [-1.66, 6.63, 17.88], [-1.66, 1.65, 6.65], [0.01, 6.62, 7.56], [0.0, 8.28, 9.5], [1.66, 6.63, 10.47], [0.0, 6.64, 12.34], [-1.66, 1.66, 13.29], [1.66, 6.64, 15.16], [-3.32, 1.66, 16.03], [0.0, 1.66, 18.76], [-4.98, 3.32, 17.88], [1.69, 6.59, 34.31], [-2.46, 2.45, 34.31], [0.03, 7.42, 34.31], [-0.8, 1.62, 32.37], [0.03, 7.42, 32.37], [1.69, 6.59, 30.43], [-2.46, 2.45, 30.43], [0.03, 7.42, 30.43], [-0.8, 1.62, 28.49], [0.03, 7.42, 28.49], [1.69, 6.59, 26.56], [-2.46, 2.45, 26.56], [0.03, 7.42, 26.56], [-0.8, 1.62, 24.62], [0.03, 7.43, 24.62], [1.68, 6.61, 22.65], [-2.46, 2.46, 22.65], [0.02, 7.44, 22.69], [-0.81, 1.65, 20.92], [0.01, 7.47, 20.58], [0.03, 3.28, 34.31], [-0.8, 5.77, 34.31], [-1.63, 4.11, 34.31], [0.86, 4.94, 32.37], [-1.63, 4.11, 32.37], [0.03, 3.28, 30.43], [-0.8, 5.77, 30.43], [-1.63, 4.11, 30.43], [0.86, 4.94, 28.49], [-1.63, 4.11, 28.49], [0.03, 3.28, 26.56], [-0.8, 5.77, 26.56], [-1.63, 4.11, 26.56], [0.86, 4.94, 24.62], [-1.63, 4.11, 24.62], [0.02, 3.29, 22.65], [-0.81, 5.78, 22.65], [-1.64, 4.12, 22.69], [0.85, 4.97, 20.92], [-1.64, 4.15, 20.58], [-1.63, 8.25, 34.31], [-5.78, 4.11, 34.31], [-3.29, 9.08, 34.31], [-4.12, 3.28, 32.37], [-3.29, 9.08, 32.37], [-1.63, 8.25, 30.43], [-5.78, 4.11, 30.43], [-3.29, 9.08, 30.43], [-4.12, 3.28, 28.49], [-3.29, 9.08, 28.49], [-1.63, 8.25, 26.56], [-5.78, 4.11, 26.56], [-3.29, 9.08, 26.56], [-4.12, 3.28, 24.62], [-3.29, 9.09, 24.62], [-1.64, 8.27, 22.65], [-5.78, 4.12, 22.65], [-3.29, 9.1, 22.69], [-4.13, 3.31, 20.92], [-3.3, 9.12, 20.58], [-3.29, 4.94, 34.31], [-4.12, 7.42, 34.31], [-4.95, 5.77, 34.31], [-2.46, 6.59, 32.37], [-4.95, 5.77, 32.37], [-3.29, 4.94, 30.43], [-4.12, 7.42, 30.43], [-4.95, 5.77, 30.43], [-2.46, 6.59, 28.49], [-4.95, 5.77, 28.49], [-3.29, 4.94, 26.56], [-4.12, 7.42, 26.56], [-4.95, 5.77, 26.56], [-2.46, 6.6, 24.62], [-4.95, 5.77, 24.62], [-3.29, 4.95, 22.65], [-4.12, 7.44, 22.65], [-4.95, 5.78, 22.69], [-2.47, 6.63, 20.92], [-4.96, 5.81, 20.58]], "relaxed_positions_A": [[-1.66, 4.96, 6.65], [-3.31, 3.3, 7.56], [-3.32, 4.97, 9.5], [-1.66, 3.31, 10.47], [-3.32, 3.32, 12.34], [-1.66, 4.98, 13.29], [-1.65, 3.32, 15.17], [-3.32, 4.97, 16.04], [-3.27, 8.29, 18.76], [-1.67, 3.3, 17.89], [-1.66, 8.28, 6.65], [-3.31, 6.62, 7.56], [-3.32, 8.28, 9.5], [-1.66, 6.63, 10.47], [-3.32, 6.64, 12.34], [-1.66, 8.29, 13.29], [-1.66, 6.64, 15.17], [-3.32, 8.3, 16.04], [-0.04, 4.92, 18.76], [1.66, 6.64, 17.95], [-4.97, 4.96, 6.65], [-3.31, 9.94, 7.56], [0.0, 1.65, 9.5], [-4.98, 3.31, 10.47], [0.0, 0.0, 12.34], [-4.98, 4.98, 13.29], [-4.98, 3.32, 15.16], [-0.01, 1.66, 16.04], [-0.05, 8.3, 18.74], [-4.96, 6.65, 17.88], [1.66, 4.96, 6.65], [0.01, 3.3, 7.56], [0.0, 4.97, 9.5], [-4.98, 6.63, 10.47], [0.0, 3.32, 12.34], [1.66, 4.98, 13.29], [-4.98, 6.63, 15.17], [0.01, 4.98, 16.05], [-3.32, 4.98, 18.81], [-1.65, 6.62, 17.88], [-1.66, 1.65, 6.65], [0.01, 6.62, 7.56], [0.0, 8.28, 9.5], [1.66, 6.63, 10.47], [0.0, 6.64, 12.34], [-1.66, 1.66, 13.29], [1.66, 6.63, 15.17], [-3.32, 1.65, 16.04], [0.04, 1.72, 18.76], [-4.99, 3.34, 17.88], [1.44, 6.75, 34.12], [-2.71, 2.6, 34.12], [-0.22, 7.58, 34.12], [-1.05, 1.77, 32.18], [-0.22, 7.58, 32.18], [1.44, 6.75, 30.24], [-2.71, 2.6, 30.24], [-0.22, 7.58, 30.24], [-1.05, 1.77, 28.3], [-0.22, 7.58, 28.3], [1.44, 6.75, 26.36], [-2.71, 2.6, 26.36], [-0.22, 7.58, 26.36], [-1.06, 1.74, 24.5], [-0.22, 7.62, 24.39], [1.41, 6.48, 22.42], [-2.35, 2.5, 22.44], [-0.11, 7.57, 22.44], [-1.52, 1.72, 20.37], [-0.14, 6.73, 20.41], [-0.22, 3.43, 34.12], [-1.05, 5.92, 34.12], [-1.88, 4.26, 34.12], [0.61, 5.09, 32.18], [-1.88, 4.26, 32.18], [-0.22, 3.43, 30.24], [-1.05, 5.92, 30.24], [-1.88, 4.26, 30.24], [0.61, 5.09, 28.3], [-1.88, 4.26, 28.3], [-0.22, 3.43, 26.36], [-1.05, 5.92, 26.36], [-1.88, 4.26, 26.36], [0.65, 5.14, 24.44], [-1.81, 4.23, 24.4], [0.07, 3.79, 22.35], [-1.32, 6.14, 22.53], [-1.74, 4.3, 22.47], [1.52, 4.88, 20.35], [-1.6, 4.63, 20.48], [-1.88, 8.41, 34.12], [-6.02, 4.26, 34.12], [-3.54, 9.23, 34.12], [-4.37, 3.43, 32.18], [-3.54, 9.23, 32.18], [-1.88, 8.41, 30.24], [-6.02, 4.26, 30.24], [-3.54, 9.23, 30.24], [-4.37, 3.43, 28.3], [-3.54, 9.23, 28.3], [-1.88, 8.41, 26.36], [-6.02, 4.26, 26.36], [-3.54, 9.23, 26.36], [-4.34, 3.46, 24.44], [-3.47, 9.21, 24.39], [-1.61, 8.72, 22.32], [-6.31, 4.47, 22.53], [-3.41, 9.26, 22.44], [-3.68, 3.24, 20.39], [-3.16, 9.81, 20.45], [-3.54, 5.09, 34.12], [-4.37, 7.58, 34.12], [-5.19, 5.92, 34.12], [-2.71, 6.75, 32.18], [-5.19, 5.92, 32.18], [-3.54, 5.09, 30.24], [-4.37, 7.58, 30.24], [-5.19, 5.92, 30.24], [-2.71, 6.75, 28.3], [-5.19, 5.92, 28.3], [-3.54, 5.09, 26.36], [-4.37, 7.58, 26.36], [-5.19, 5.92, 26.36], [-2.71, 6.73, 24.5], [-5.2, 5.96, 24.4], [-3.56, 4.84, 22.46], [-3.98, 7.45, 22.44], [-5.11, 5.91, 22.47], [-2.95, 6.71, 20.4], [-5.04, 5.35, 20.49]], "largest_force_eV_per_A": 0.079}, "notes_on_the_results": {"warnings": ["TaP has few states at its Fermi level, which its faces, strain or doping can therefore move, and it's calculated without spin–orbit coupling.", "The joined cell has rearranged, moving an atom of Ta in TaP by 2.0 Å, and another search could end elsewhere.", "Alone, the slab of TaP has rearranged, moving an atom of Ta by 2.0 Å, much as in the joined cell. Its bare levels are that slab's, and the work is measured against it.", "The new slab is one more start, and not a search of the face's reconstructions, and the second joined cell is one more placing. A lower joined cell would have a higher work, and could have another line-up and dipole. The comparison with measurements had each search's own bare slabs and joined cell, so it doesn't test a work that is found this way.", "The pairs of endings were ranked before this one was started again, and another could come first if it were too. The standard errors don't allow for that, or for a tie between endings."]}, "run_times": ["structure search with the learned potential PET-MAD and D3 (130 atoms): 104 s on 16 vCPUs (Intel Xeon).", "r²SCAN+rVV10 relaxation of a slab in our DFT code, 5 runs (50 to 130 atoms): 36 to 2,371 s each on 16 vCPUs (AMD EPYC, Intel Xeon).", "r²SCAN+rVV10 single point of a slab in our DFT code, 2 runs (130 atoms): 411 to 535 s each on 60 vCPUs (Intel Xeon).", "r²SCAN+rVV10 single point of a slab in our DFT code, 3 runs (50 to 80 atoms): 15 to 397 s each on 16 vCPUs (AMD EPYC).", "r²SCAN+rVV10 single point of a slab, with spin, in our DFT code, 2 runs (130 atoms): 517 to 865 s each on 32 vCPUs (AMD EPYC).", "r²SCAN+rVV10 single point of a slab in our DFT code, 2 runs (50 atoms): 32 to 61 s each on 8 vCPUs (AMD EPYC).", "r²SCAN+rVV10 single point of a slab, with spin, in our DFT code (80 atoms): 367 s on 16 vCPUs (AMD EPYC).", "r²SCAN+rVV10 relaxation of a slab in our DFT code (50 atoms): 76 s on 8 vCPUs (AMD EPYC).", "search of a film's placings with the learned potential PET-MAD and D3 (130 atoms): 73 s on 16 vCPUs (Intel Xeon).", "r²SCAN+rVV10 relaxation of a slab in our DFT code (130 atoms): 1,856 s on 16 vCPUs (AMD EPYC)."]}